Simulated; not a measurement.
{"formula": "Ba2CaBi2", "space_group": "Cmc2_1", "property": "effective masses", "method": {"name": "r²SCAN+rVV10 without spin–orbit coupling or phonons, as the bare bands' conductivity masses, averaged over each edge's carriers at 300 K", "program": "The DFT code and BoltzTraP2 26.3.1", "known_error": "Without spin–orbit coupling, masses in compounds of Tl, Pb, Bi, Po or At can be far off, and in our tests on two lead chalcogenides were about four times the measured ones or more."}, "notes": ["A carrier's mass is the harmonic mean over directions.", "The distance to the next band is the least at one k-point, among the states within 0.1 eV of the edge.", "Spin–orbit coupling on its heavy atoms can change the masses markedly.", "Coordinates of k are in the reciprocal axes of the conventional cell.", "The remaining notes are on the crystal's structure and ground state.", "Without spin–orbit coupling, the gap in r²SCAN+rVV10 of a compound of Pb, Bi or Po can be far wider than the real one, as it is in PbTe and Bi₂Te₃.", "With spin–orbit coupling a gap in r²SCAN+rVV10 is usually too narrow, so it needn't be nearer the real one than the gap without."], "structure": {"cell": {"a": 5.169, "b": 19.292, "c": 8.694}, "sites": [["Ba", "4a", 0, 0.0361, 0], ["Ba", "4a", 0, 0.2018, 0.3338], ["Ca", "4a", 0, 0.404, 0.1521], ["Bi", "4a", 0, 0.1762, 0.7428], ["Bi", "4a", 0, 0.438, 0.7903]], "relaxed_in": "r²SCAN+rVV10", "starting_structure": "a calculated one from the Alexandria database"}, "values": {"electron_mass_mₑ": 0.39, "electron_masses_by_direction_mₑ": {"along a": 0.21, "along c": 0.65, "along b": 0.72}, "electron_density_of_states_mass_mₑ": 0.44, "effective_density_of_conduction_states_at_300_K_per_cm3": 7.3e+18, "conduction_bottom_at": "zone-boundary point k = (0, 1, 0)", "distance_to_the_next_conduction_band_eV": 0.57, "hole_mass_mₑ": 0.97, "hole_masses_by_direction_mₑ": {"along c": 0.65, "along a": 0.86, "along b": 2.6}, "hole_density_of_states_mass_mₑ": 1.1, "effective_density_of_valence_states_at_300_K_per_cm3": 2.8e+19, "valence_top_at": "Γ", "distance_to_the_next_valence_band_eV": 0.01}, "ground_state": {"method": "r²SCAN+rVV10", "program": "dft", "energy_above_hull_meV_per_atom": 1, "magnetic_order": "none"}, "run_times": {"this_property": ["r²SCAN+rVV10 single point with band energies, 6 runs (10 atoms, 24 k-points): from 13 s (bands at 34 k-points) to 35 s (bands at 320 k-points) on 16 vCPUs, summing to 2.7 min.", "BoltzTraP2, band interpolation and Boltzmann transport (10 atoms, 6 bands, 480 irreducible k-points): 13 s on 4 vCPUs (AMD EPYC).", "Together these used 44 vCPU-minutes."]}}